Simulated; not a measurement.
{"series": "Sb in the voids of amorphous diborides", "what_changes": "the metal", "about": "These values are gathered from the members' own records, and the series may have further members that aren't given here. A pair of members is compared in the methods that have both. The methods disagree on it if two put it in opposite orders, each by more than any stated margin, and it's otherwise too close to tell if one is within that margin. Signs are counted likewise. A percentage is null where the mean size is within the margin. Agreement between methods doesn't show that they're right.", "quantities": [{"quantity": "the mean solution energy of an extra atom that was put into a void, against its element, in eV", "methods_and_checks": ["Plane-wave PAW DFT, on paths that a learned potential proposed, in cells of 100 to 120 atoms that learned potentials quenched. The other methods are single points on them, and PBEsol's and RPBE's are scaled to their own volumes. This missed its check. It rests on three loose measurements of Cu's activation energy, with a mark of 25% on average. The last probably includes the energy of solution, and our mean top over the element is 58% under it. We found no value that we could use for amorphous Ta–N, Ta–Si–N, Ti–Si–N, W–N or a carbide. In 32 scored cases in metallic glasses the same barrier was on average 53% off, and too low in all. So these single hops' barriers and rates shouldn't be taken for those of long-range diffusion. No solution energy was checked. Sites differ, so in nitrides and carbides a case's mean solution energy has a standard error of about 0.24 eV (34% of its typical size), and its mean barrier one of 0.23 eV (18%). In other hosts those are 0.16 eV (26%) and 0.18 eV (16%)."], "members": [{"member": "amorphous TiB₂"}, {"member": "amorphous ZrB₂", "note": "In 1 of 6 places it took a host atom's site. Its record has doubts on 1 of 6 places.", "r²SCAN": 1.95, "PBEsol": 1.62, "RPBE": 1.92}, {"member": "amorphous TaB₂", "note": "In 4 of 6 places it took a host atom's site. Its record has doubts on 2 of 6 places.", "r²SCAN": 3.73, "PBEsol": 3.23, "RPBE": 3.48}]}, {"quantity": "the mean barrier of the lowest single hop that was found from where it came to rest, in eV", "methods_and_checks": ["Plane-wave PAW DFT, on paths that a learned potential proposed, in cells of 100 to 120 atoms that learned potentials quenched. The other methods are single points on them, and PBEsol's and RPBE's are scaled to their own volumes. This missed its check. It rests on three loose measurements of Cu's activation energy, with a mark of 25% on average. The last probably includes the energy of solution, and our mean top over the element is 58% under it. We found no value that we could use for amorphous Ta–N, Ta–Si–N, Ti–Si–N, W–N or a carbide. In 32 scored cases in metallic glasses the same barrier was on average 53% off, and too low in all. So these single hops' barriers and rates shouldn't be taken for those of long-range diffusion. No solution energy was checked. Sites differ, so in nitrides and carbides a case's mean solution energy has a standard error of about 0.24 eV (34% of its typical size), and its mean barrier one of 0.23 eV (18%). In other hosts those are 0.16 eV (26%) and 0.18 eV (16%)."], "members": [{"member": "amorphous TiB₂", "note": "In 4 of 6 places it took a host atom's site. Its record has doubts on 4 of 6 places.", "r²SCAN": 3.34, "PBEsol": 3.59, "RPBE": 3.25}, {"member": "amorphous ZrB₂", "note": "In 1 of 6 places it took a host atom's site. Its record has doubts on 1 of 6 places.", "r²SCAN": 2.83, "PBEsol": 2.94, "RPBE": 2.75}, {"member": "amorphous TaB₂", "note": "In 4 of 6 places it took a host atom's site. Its record has doubts on 2 of 6 places.", "r²SCAN": 2.54, "PBEsol": 2.62, "RPBE": 2.38}], "agreement": {"margin": 0.05, "all methods": {"on_each_member's_sign": {"agree": 3, "disagree": 0}, "on_each_pair's_order": {"agree": 3, "disagree": 0}}, "PBEsol against r²SCAN": {"on_each_member's_sign": {"agree": 3, "disagree": 0}, "on_each_pair's_order": {"agree": 3, "disagree": 0}, "mean_difference": 0.147, "mean_absolute_difference_as_percent_of_the_mean_size": 5.1, "mean_absolute_difference_in_changes_between_members_as_percent_of_their_mean_size": 21.2}, "RPBE against r²SCAN": {"on_each_member's_sign": {"agree": 3, "disagree": 0}, "on_each_pair's_order": {"agree": 3, "disagree": 0}, "mean_difference": -0.11, "mean_absolute_difference_as_percent_of_the_mean_size": 3.8, "mean_absolute_difference_in_changes_between_members_as_percent_of_their_mean_size": 10.0}}}, {"quantity": "the mean energy at that hop's top, against the guest's element, in eV", "methods_and_checks": ["Plane-wave PAW DFT, on paths that a learned potential proposed, in cells of 100 to 120 atoms that learned potentials quenched. The other methods are single points on them, and PBEsol's and RPBE's are scaled to their own volumes. This missed its check. It rests on three loose measurements of Cu's activation energy, with a mark of 25% on average. The last probably includes the energy of solution, and our mean top over the element is 58% under it. We found no value that we could use for amorphous Ta–N, Ta–Si–N, Ti–Si–N, W–N or a carbide. In 32 scored cases in metallic glasses the same barrier was on average 53% off, and too low in all. So these single hops' barriers and rates shouldn't be taken for those of long-range diffusion. No solution energy was checked. Sites differ, so in nitrides and carbides a case's mean solution energy has a standard error of about 0.24 eV (34% of its typical size), and its mean barrier one of 0.23 eV (18%). In other hosts those are 0.16 eV (26%) and 0.18 eV (16%)."], "members": [{"member": "amorphous TiB₂"}, {"member": "amorphous ZrB₂", "note": "In 1 of 6 places it took a host atom's site. Its record has doubts on 1 of 6 places.", "r²SCAN": 4.78, "PBEsol": 4.56, "RPBE": 4.67}, {"member": "amorphous TaB₂", "note": "In 4 of 6 places it took a host atom's site. Its record has doubts on 2 of 6 places.", "r²SCAN": 6.27, "PBEsol": 5.85, "RPBE": 5.86}]}]}